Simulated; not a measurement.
{"formula": "PoF4", "space_group": "I4_1/amd", "property": "refractive index and optical absorption", "method": {"name": "r²SCAN with spin–orbit coupling, by independent particles, with the shift that would give HSE06's gap without the coupling, and without excitons, local fields or phonons", "program": "dft", "known_error": "In our tests it missed 15 measured gaps of compounds of Tl, Pb or Bi by 0.4 eV on average, mostly too low, and eight refractive indices were 4% too high."}, "notes": ["Each transition is smeared by 0.1 eV, which limits how well an onset is placed.", "The remaining notes are on the crystal's structure and ground state.", "Nearly all the compounds of Po from which the hull is built are copies of like elements' compounds, so a missing competing phase is likelier than usual.", "Without spin–orbit coupling, the gap in r²SCAN of a compound of Pb, Bi or Po can be far wider than the real one, as it is in PbTe and Bi₂Te₃.", "With spin–orbit coupling a gap in r²SCAN is usually too narrow, so it needn't be nearer the real one than the gap without."], "values": {"refractive_index_at_long_wavelengths": 1.85, "electronic_permittivity": 3.41, "refractive_index_at_589_nm": 1.89, "refractive_index_at_589_nm_by_polarisation": {"across c": 1.91, "along c": 1.86}, "birefringence_at_long_wavelengths": 0.046, "birefringence_at_589_nm": 0.053, "abbe_number": 24, "onset_of_direct_absorption_at_1_per_μm_eV": 4.62, "onset_above_band_gap_eV": 0.04, "onset_of_direct_absorption_at_10_per_μm_eV": 4.87, "direct_absorption_at_589_nm_per_μm": 0, "efficiency_of_an_ideal_solar_cell_0.5_μm_thick_by_direct_absorption_percent": 0.0}, "structure": {"origin_choice": 2, "cell": {"a": 6.955, "c": 5.887}, "sites": [["Po", "4a", 0, 0.75, 0.125], ["F", "16h", 0, 0.062, 0.1939]], "relaxed_in": "r²SCAN", "starting_structure": "a guess, made by putting other elements into another crystal's structure, with its cell estimated from like compounds, by learned potentials and a fit to DFT's volumes"}, "ground_state": {"method": "r²SCAN", "program": "dft", "energy_above_hull_meV_per_atom": 51, "magnetic_order": "none"}, "notes_on_the_results": {"notes": ["Every transition is moved up by 0.78 eV, which without the coupling would make the least direct gap 5.67 eV, as in HSE06. The coupling narrows r²SCAN's least direct gap by 1.05 eV, to 3.84 eV, which the shift makes 4.62 eV. It narrows r²SCAN's band gap by 1.01 eV, and the same change turns the 5.59 eV in HSE06 into 4.58 eV.", "Some polarisation reaches 1 per μm at 4.62 eV, and at 4.90 eV all of them do, a spread of 0.27 eV. By axis, it is first reached at 4.62 eV across c and 4.90 eV along c.", "Up to 12 eV, the mean ε₂, smoothed by 0.1 eV, has 5 peaks, of which the lowest in energy and the most prominent are 5.6 at 5.3 eV, 2.4 at 6.6 eV, 6.3 at 7.6 eV and 3.8 at 9.1 eV.", "Without the coupling, by the same functional and shift, absorption would reach 1 per μm at 5.67 eV, which is 0.08 eV above its band gap of 5.59 eV; the spread between polarisations would be 0.80 eV; the index at 589 nm would be 1.82; the Abbe number would be 36.2; a film's efficiency would be 0.0%.", "The remaining notes are on the crystal's structure and ground state.", "The crystal lies 51 meV per atom above another structure of this formula, one built by analogy with a form of ZrF₄, in space group P2_1/c."]}, "run_times": {"this_property": ["r²SCAN single point (10 atoms, 4×4×4 k-mesh): 4 s on 4 vCPUs (Intel Xeon).", "HSE06 single point with band energies (10 atoms, 32 k-points, bands at 2 k-points): 32 s on 16 vCPUs (Intel Xeon).", "r²SCAN+SOC single point with band energies (10 atoms, 4×4×4 k-mesh, with a search for the band edges over many further k-points): 75 s on 16 vCPUs (Intel Xeon).", "r²SCAN+SOC single point with independent-particle optics (10 atoms, 5×5×5 k-mesh, 25×25×25 k-mesh for the optics, 62 empty bands): 24 min on 32 vCPUs (Intel Xeon).", "r²SCAN single point with independent-particle optics (10 atoms, 5×5×5 k-mesh, 25×25×25 k-mesh for the optics, 31 empty bands): 4.3 min on 16 vCPUs (Intel Xeon).", "r²SCAN single point with independent-particle optics (10 atoms, 5×5×5 k-mesh, 31 empty bands, k·p interpolation between the k-points): 2.1 min on 4 vCPUs (Intel Xeon).", "Together these used 15 vCPU-hours."]}}